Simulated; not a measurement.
{"formula": "AlCrIrO6", "space_group": "P4_2nm", "property": "relaxed structure and formation energy", "method": {"name": "r²SCAN+U (U = 1 eV on Cr)", "program": "our DFT code", "known_error": "On oxides and halides with a U in our tests, it missed measured formation enthalpies by 0.03 eV per atom and volumes by 1% on average. Its competing phases and elements may have used any of our builds. Put on one zero, their energies agreed within 0.13 meV per atom in nine of ten, but about one magnetic run in fifty ended in another state."}, "notes": ["A learned potential took the relaxation's first steps, and DFT finished it. No distortion of lower symmetry was looked for, except any that an order of spins or orbitals brings, so the crystal may be unstable against one.", "The values with spin–orbit coupling rest on a further run, with no atom moved and the spins started along c. All the others leave it out. In our tests on six compounds, our DFT code and VASP differed by 0.01 eV per atom on average in the coupling's effect on the formation energy.", "The hull is built from a list of measured and predicted phases of these elements, in the same method. Most of those were relaxed by a learned potential and then loosely by DFT, which in a few left the potential's cell as it was.", "The energies of the metals with a U, and of O₂, F₂ and Cl₂, each have a shift that is fitted to measured formation enthalpies.", "A label such as O1 counts that element's sites, in the structure's order.", "The formation energy is relative to fcc Al, Cr's fitted energy, fcc Ir and O₂'s fitted energy.", "Our list of phases has no other structure of this formula, so none was compared.", "Its gap is called direct or indirect in the zone of the magnetic cell, which is twice as large as the crystal's primitive cell and folds its bands.", "With spin–orbit coupling a gap in r²SCAN+U is usually too narrow, so it needn't be nearer the real one than the gap without.", "The magnetic orders were compared without spin–orbit coupling, which is strong on Ir, and can change which is lowest.", "r²SCAN+U can choose the wrong magnetic order, or give one to a crystal that really has none."], "caution": "Some of these results are doubtful; see the notes after them.", "structure": {"cell": {"a": 4.436, "c": 8.898}, "sites": [["Al", "2a", 0, 0, 0], ["Cr", "2a", 0, 0, 0.3324], ["Ir", "2a", 0, 0, 0.6674], ["O", "4c", 0.1949, 0.1949, 0.8372], ["O", "4c", 0.196, 0.196, 0.1636], ["O", "4c", 0.1998, 0.1998, 0.498]], "relaxed_in": "r²SCAN+U (U = 1 eV on Cr)", "before_relaxation": {"source": "a calculated one from the Alexandria database", "space_group": "P4_2nm", "cell": {"a": 4.504, "c": 9.033}, "sites": [["Al", "2a", 0, 0, 0], ["Cr", "2a", 0, 0, 0.3324], ["Ir", "2a", 0, 0, 0.6667], ["O", "4c", 0.192, 0.192, 0.8367], ["O", "4c", 0.1979, 0.1979, 0.1612], ["O", "4c", 0.2014, 0.2014, 0.5002]]}}, "values": {"formation_energy_eV_per_atom": -1.996, "energy_above_hull_meV_per_atom": 15, "band_gap_eV": 0.21, "gap_is_direct": true, "least_direct_gap_eV": 0.21, "density_g_per_cm3": 6.96, "volume_Å3_per_atom": 9.73, "magnetic_order": "antiferromagnetic", "kind_of_order_is_decided_in_this_method": true, "net_moment_μB_per_formula_unit": 0.0, "formation_energy_with_spin_orbit_eV_per_atom": -2.009, "band_gap_with_spin_orbit_eV": 0.0, "dimensions_of_bonding": 3, "is_polar": true, "nearest_neighbours_Å": {"Al–O": 1.88, "Cr–O": 1.91, "Ir–O": 1.91}, "neighbours": {"Al": "6 O (2 at 1.88, 2 at 1.90 and 2 at 1.91 Å) [AlO₆ octahedron, angles 80 to 100°]", "Cr": "6 O (2 at 1.91, 2 at 1.93 and 2 at 1.94 Å) [CrO₆ octahedron, angles 79 to 100°]", "Ir": "6 O (2 at 1.91, 2 at 1.94 and 2 at 1.96 Å) [IrO₆ octahedron, angles 78 to 101°]", "O1": "1 Al at 1.90 Å, 1 Cr at 1.91 Å and 1 Ir at 1.94 Å", "O2": "1 Al at 1.91 Å, 1 Ir at 1.91 Å and 1 Cr at 1.94 Å", "O3": "1 Al at 1.88 Å, 1 Cr at 1.93 Å and 1 Ir at 1.96 Å"}, "shortest_distances_of_other_pairs_Å": {"Al–Cr": 2.96, "Al–Ir": 2.96, "Cr–Ir": 2.98}, "lowest_mixture_of_other_formulas": [{"formula": "AlIrO4", "space_group": "I4_1md", "share_of_atoms": 0.667, "formation_energy_eV_per_atom": -1.977, "structure_is_from": "Alexandria"}, {"formula": "CrO2", "space_group": "P4_2/mnm", "share_of_atoms": 0.333, "formation_energy_eV_per_atom": -2.077, "structure_is_from": "the Materials Project"}], "energy_above_that_mixture_meV_per_atom": 15}, "notes_on_the_results": {"notes": ["Through its 6 O, Al shares edges with 1 Cr and 1 Ir, and corners with 4 Cr and 4 Ir. Through its 6 O, Cr shares edges with 1 Al and 1 Ir, and corners with 4 Al and 4 Ir. Through its 6 O, Ir shares edges with 1 Al and 1 Cr, and corners with 4 Al and 4 Cr.", "Occupations of the d shells' natural orbitals, out of 1 for each spin, with U = 1 eV on Cr: Cr, majority 0.98, 0.89, 0.77, 0.37, 0.35 and minority 0.28, 0.27, 0.13, 0.11, 0.07.", "The electrons with a U may settle in several states, and this is the lowest that a search found in this cell.", "With spin–orbit coupling it has no gap, as the valence and conduction bands overlap by at least 0.04 eV.", "The crystal has moments on Ir, which has no U, and in our tests on such compounds so narrow a gap in r²SCAN+U was typically a seventh of HSE06's."]}, "run_times": {"relaxation_and_ground_state": ["The learned potential PET-OMat, first guess at the structure, which DFT may not use (18 atoms): 9 s on 4 vCPUs (AMD EPYC).", "Our DFT code, r²SCAN+U single point, 22 runs: from 15 s (18 atoms, 144 k-points, light settings) to 47 s (18 atoms, 144 k-points, spin-polarised, light settings) on 4 vCPUs (AMD EPYC), summing to 11 min.", "Our DFT code, r²SCAN+U single point, 14 runs (spin-polarised): from 13 s (36 atoms, 72 k-points, light settings) to 50 s (36 atoms, 120 k-points) on 16 vCPUs (AMD EPYC), summing to 6.0 min.", "Our DFT code, r²SCAN+U search for the lowest filling of the orbitals, 2 runs (spin-polarised, light settings): 22 s (36 atoms, 9 k-points) and 1.7 min (18 atoms, 18 k-points) on 4 vCPUs (AMD EPYC).", "Our DFT code, r²SCAN+U relaxation, 5 runs (spin-polarised): from 24 s (36 atoms, 75 k-points, 5 steps) to 66 s (36 atoms, 144 k-points, 5 steps) on 16 vCPUs (AMD EPYC), summing to 3.4 min.", "Our DFT code, r²SCAN+U single point, 2 runs (18 atoms, 144 k-points, spin-polarised, light settings): 68 s to 5.9 min each on 4 vCPUs (AMD EPYC).", "Our DFT code, r²SCAN+U single point (36 atoms, 72 k-points, spin-polarised, light settings): 29 s on 16 vCPUs (AMD EPYC).", "Our DFT code, r²SCAN+U single point with band energies, 4 runs (36 atoms, spin-polarised): from 17 s (32 k-points, bands at 10 k-points) to 69 s (147 k-points, bands at 59 k-points) on 16 vCPUs (AMD EPYC), summing to 2.4 min.", "Our DFT code, r²SCAN+U+SOC single point with band energies (36 atoms, 32 k-points, bands at 10 k-points): 36 s on 16 vCPUs (AMD EPYC).", "Together these used 4.8 vCPU-hours."]}}